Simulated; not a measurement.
{"formula": "MnGa2Br6Cl2", "space_group": "C2/m", "property": "Bader charges", "method": {"name": "r²SCAN+U+rVV10 (U = 1.7 eV on Mn), with Bader's analysis of the density", "program": "our DFT code", "known_error": "In our tests on over 100 crystals, our DFT code's and VASP's mean charges of an element differed by 0.01 e in the median, and by about 0.3 e at most, in perchlorates, where our DFT code's match a calculation with all the electrons."}, "notes": ["A Bader charge is not an oxidation state: in a salt it's usually smaller, and in an alloy it also counts how the atoms share the space.", "Our own script averages the atoms' charges, and gives any maximum of the density on a bond between two like atoms of a non-metal or metalloid to those atoms.", "The remaining notes are on the crystal's structure and ground state.", "In our tests on five chlorides and bromides, the gap in r²SCAN with a U was up to 1.5 eV too narrow.", "r²SCAN+U+rVV10 can choose the wrong magnetic order, or give one to a crystal that really has none."], "structure": {"cell": {"a": 12.182, "b": 8.9, "c": 6.09, "beta": 96.43}, "sites": [["Mn", "2a", 0, 0, 0], ["Ga", "4i", 0.1989, 0, 0.6393], ["Br", "4i", 0.3835, 0, 0.7519], ["Br", "8j", 0.1017, 0.2056, 0.7689], ["Cl", "4i", 0.1781, 0, 0.2723]], "relaxed_in": "r²SCAN+U+rVV10 (U = 1.7 eV on Mn)", "starting_structure": "a calculated one from the Open Quantum Materials Database"}, "values": {"mean_charges_e": {"Mn": 1.4, "Ga": 1.46, "Br": -0.51, "Cl": -0.64}, "mean_basin_volumes_Å3": {"Mn": 12.1, "Ga": 12.2, "Br": 38.0, "Cl": 31.4}}, "ground_state": {"method": "r²SCAN+U+rVV10", "program": "our DFT code", "energy_above_hull_meV_per_atom": 0, "magnetic_order": "antiferromagnetic"}, "run_times": {"this_property": ["Our DFT code, r²SCAN+U+rVV10 single point with Bader charges (22 atoms, 72 k-points, spin-polarised): 84 s on 16 vCPUs (Intel Xeon)."]}}